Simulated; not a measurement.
{"property": "migration barrier of a dopant or an impurity", "host": "ZnTe", "host_structure": "zinc-blende", "guest": "Hf", "defect": "interstitial Hf", "charge": 2, "unpaired_electrons": 0, "choice_of_charge": "A rough first look in r²SCAN tried the charges +4, +3, +2, +1 and 0. This one was taken as the lowest of those over part of the gap. It needn't be the stable one at a given Fermi level.", "definition": "The highest point of the lowest path that was found on which the guest can travel without end in at least one direction, counted from the defect's lowest form (a form is a relaxed local minimum), at a fixed charge and spin. As for diffusion in equilibrium, the path needn't pass through that form, though a guest that starts there has to get out of it first. The guest may take a host atom's site while that atom stays beside it (within 3.3 Å for the lowest form, unless the path has a lower one, and about 4.7 Å on the way, or 0.3 Å more in the larger cell). It leaves out the energy to form the defect, and any trapping at others.", "method": "Plane-wave PAW DFT in our DFT code, on the host's r²SCAN lattice, with the supercell fixed and all atoms free. Forms were relaxed from many starts and joined by climbing-image elastic bands, in r²SCAN at 420 eV, in 64 sites with 2×2×2 k-points. The search then went on from its low forms and hops in 128 sites with one mean-value k-point. In all it took 149 relaxations and 89 bands in r²SCAN. r²SCAN's barrier is from single points on the deciding structures, at 520 eV with 2×2×2 k-points. HSE06's adds to each of those the change from r²SCAN to HSE06 in the 64-site cell, where both relaxed the forms and the bands. HSE06 had no search of its own. The barrier has no spin polarisation. Single points at 420 eV, with the searches' k-points, then tested the lowest form and the highest saddle against r²SCAN's triplet and, if that lay under 2.5 eV above, against a start with opposite spins. Warnings about magnetism can come from those. A charged cell has a uniform background, and no correction, which would nearly cancel in a barrier. There is no zero-point, thermal, spin–orbit or added dispersion term.", "known_errors": "Against measured barriers of interstitials, r²SCAN missed 13 in covalent semiconductors, mostly silicon, by 0.11 eV on average (at worst 0.75 too low); 5 of H, Li and He in TiO₂, SnO₂ and In₂O₃ by 0.42 eV on average (at worst 1.15 too low); and 10 loosely measured ones, most in nitrides, by 0.43 eV on average (at worst 1.15 too low). HSE06 did about as well. None was of a halogen or in HfO₂, ZrO₂ or Al₂O₃, and a measured barrier can include trapping or be along a harder direction. The search can miss a lower form or path. A second one, with other random starts and twice the effort, moved 3 of 97 barriers by over 0.1 eV. VASP, on the same structures, came within 0.02 eV of 18 r²SCAN barriers of closed-shell defects in hosts with a gap, on average, and 0.11 at worst.", "migration_barrier_eV": {"r2SCAN": 0.93, "HSE06": 0.89}, "r2SCAN_barrier_is_for_travel": "in all three dimensions", "directions": {"about": "These are r²SCAN's as relaxed, and those by extent count from form A. Directions and planes are in the conventional cell, and stand for their equivalents, which together may span more dimensions than one path does. All but the lowest had a lighter search, and so are upper bounds.", "r2SCAN_barriers_by_extent_of_travel_eV": {"in all three dimensions": 0.96}, "if_it_never_rests_on_a_host_site": {"r2SCAN_barrier_eV": 1.06, "from_a_form_whose_r2SCAN_energy_is_eV": 0.3, "which_is": "Hf between the sites. Nearest to the guest are 1 Zn at 2.56 Å, 3 Te at 2.89 to 2.90 Å and 3 Zn at 3.12 Å."}}, "path": {"about": "Structures and energies here are r²SCAN's as relaxed, before the final single points, and energies count from form A. A letter stands for all of a form's copies by symmetry, and a hop may be taken either way. Up to five of the lowest forms are listed, with those on the path. Other atoms than those named may lie well off their sites.", "forms": {"A": {"r2SCAN_energy_eV": 0.0, "is": "Hf on a site of Zn, with a displaced Zn atom 2.7 Å from it. Nearest to the guest are 1 Zn at 2.68 Å and 4 Te at 2.78 to 2.85 Å."}, "B": {"r2SCAN_energy_eV": 0.24, "is": "Hf on a site of Zn, with a displaced Zn atom 2.7 Å from it. Nearest to the guest are 1 Zn at 2.68 Å and 4 Te at 2.79 to 2.83 Å."}, "C": {"r2SCAN_energy_eV": 0.3, "is": "Hf between the sites. Nearest to the guest are 1 Zn at 2.56 Å, 3 Te at 2.89 to 2.90 Å and 3 Zn at 3.12 Å."}, "D": {"r2SCAN_energy_eV": 0.66, "is": "Hf between the sites. Nearest to the guest are 1 Zn at 2.62 Å and 4 Te at 2.78 to 2.86 Å."}, "E": {"r2SCAN_energy_eV": 0.93, "is": "Hf between the sites, with a displaced Zn atom 2.6 Å from it. Nearest to the guest are 1 Zn at 2.62 Å, 4 Te at 2.91 to 3.05 Å, 3 Zn at 2.96 to 3.05 Å and 2 Te at 3.26 to 3.27 Å."}}, "hops": [{"hop": 1, "between": ["A", "C"], "largest_moves": "Zn by 2.8 Å and Hf by 2.2 Å", "r2SCAN_energies_along_it_eV": [0.0, 0.14, 0.64, 0.96, 0.93, 0.83, 0.62, 0.41, 0.33], "is_the_highest": true}, {"hop": 2, "between": ["C", "C"], "largest_moves": "Hf by 0.8 Å", "r2SCAN_energies_along_it_eV": [0.33, 0.36, 0.43, 0.37, 0.33]}], "a_sequence_of_hops_that_repeats": [1, 2, 1], "at_the_highest_saddle": "Nearest to the guest are 1 Zn at 2.67 Å and 3 Te at 2.75 to 2.88 Å."}, "other_spins_with_energies_over_this_lowest_form": [{"unpaired_electrons": 2, "lowest_form_eV": {"r2SCAN": 0.02}, "top_of_its_path_eV": {"r2SCAN": 1.54}}], "r2SCAN_as_relaxed_by_sites_in_the_supercell_eV": {"64": 0.94, "128": 0.96, "64, for the larger cell's form and saddle": 0.94}, "structures": {"about": "The cells are the host's r²SCAN ones. The atoms are those within 4.5 Å of the guest, in Å from it, as r²SCAN relaxed them. The saddle needn't lie beside the lowest form.", "space_group": "F-43m (216)", "conventional_cell_ang": [[6.114, 0.0, 0.0], [0.0, 6.114, 0.0], [0.0, 0.0, 6.114]], "supercell_ang": [[0.0, 12.227, 12.227], [12.227, 0.0, 12.227], [12.227, 12.227, 0.0]], "lowest_form": ["Hf 0.00 0.00 0.00", "Zn -1.56 -1.55 1.54", "Te 1.83 -1.49 1.48", "Te -1.49 1.82 1.51", "Te -1.49 -1.51 -1.82", "Te 1.64 1.64 -1.65", "Zn 0.21 -3.03 3.03", "Zn -3.03 0.21 3.05", "Zn -3.04 -3.05 -0.22", "Zn -2.99 3.29 -0.20", "Zn -2.99 0.19 -3.30", "Zn 0.21 3.30 3.01", "Zn 0.21 -3.01 -3.30", "Zn 3.31 -3.01 -0.21", "Zn 3.31 0.20 3.01"], "highest_saddle": ["Hf 0.00 0.00 0.00", "Zn -1.89 -1.88 0.10", "Te 1.39 -2.33 0.48", "Te -2.33 1.39 0.49", "Te 1.02 1.00 -2.50", "Te 0.98 0.98 3.08", "Zn -0.52 2.85 1.83", "Zn 2.85 -0.53 1.83", "Te -1.85 -1.87 -2.73", "Zn 2.65 2.64 -1.19", "Zn -0.41 -3.63 2.04", "Zn -3.63 -0.41 2.04", "Te 1.11 4.21 0.30", "Te 4.22 1.10 0.31", "Te -2.00 -2.00 3.43"]}, "warnings_in_any_run_including_those_set_aside": {"cutoff_below_recommended": "The cutoff of 420 eV is below the recommended 500 eV.", "changed_orbitals": "An atom's p, d or f electrons moved to other orbitals or atoms between two SCF runs.", "barrier_in_doubt": "The path is highest at an end point, so it has no barrier, to the accuracy of force_tolerance.", "neb_electronic_states": "The barrier may be based on energies from two different electronic states.", "neb_end_point": "The last end point has a residual force of 0.0536 eV/Å, so the barrier from this end point is underestimated.", "lost_moment": "An atom or the cell lost its initial magnetic moment."}, "run_times": ["a first look at one charge, with several r²SCAN relaxations side by side, in our DFT code (65 atoms): 2,185 s on 16 vCPUs (AMD EPYC).", "a stretch of the search, which is many r²SCAN relaxations and elastic bands, in our DFT code, 8 runs (65 to 129 atoms): 1,644 to 6,641 s each on 16 vCPUs (AMD EPYC).", "r²SCAN single point, in our DFT code, 6 runs (65 atoms): 49 to 163 s each on 16 vCPUs (AMD EPYC).", "a stretch of the search, which is many r²SCAN relaxations and elastic bands, in our DFT code, 7 runs (65 to 129 atoms): 3,903 to 7,363 s each on 32 vCPUs (AMD EPYC).", "r²SCAN single point, at the higher cutoff and on the finer mesh, in our DFT code, 5 runs (129 atoms): 220 to 1,265 s each on 16 vCPUs (AMD EPYC, Intel Xeon).", "relaxations in r²SCAN and then in HSE06, in our DFT code, 2 runs (65 atoms): 538 to 1,590 s each on 16 vCPUs (AMD EPYC).", "elastic bands in r²SCAN and then in HSE06, with their ends' relaxations, in our DFT code, 5 runs (65 atoms): 1,335 to 3,306 s each on 32 vCPUs (AMD EPYC, Intel Xeon).", "HSE06 single point, in our DFT code (65 atoms): 426 s on 16 vCPUs (AMD EPYC).", "r²SCAN single points that test a closed shell against spin-polarised states, in our DFT code (129 atoms): 790 s on 16 vCPUs (AMD EPYC).", "r²SCAN and HSE06 single points that test a closed shell against spin-polarised states, in our DFT code, 2 runs (65 atoms): 2,302 to 2,803 s each on 16 vCPUs (AMD EPYC)."]}